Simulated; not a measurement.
{"formula": "BaYBi", "space_group": "I4/mmm", "property": "magnetic ground state among collinear orders", "method": {"name": "r²SCAN+rVV10", "program": "dft", "known_error": "On metals with no moment on V to Ni or in an f shell in our tests, it told rightly whether a magnet has a net moment or is an antiferromagnet in 4 of 7, gave moments to 7 of 18 that have no magnetic order, and made weak magnets' moments several times too large. Its competing phases and elements may have used any of our builds. Put on one zero, their energies agreed within 0.13 meV per atom in nine of ten, but about one magnetic run in fifty ended in another state."}, "notes": ["The moments are spins alone, and a site's is that within a sphere whose radius is about 0.4 of its atom's shortest bond.", "The values with spin–orbit coupling rest on a further run, with no atom moved and the spins started along c. All the others leave it out.", "The polarisation is averaged over about 0.1 eV.", "r²SCAN+rVV10 can give a metal moments that are too large, or that the real one lacks, and can choose the wrong order."], "caution": "Some of these results are doubtful; see the notes after them.", "structure": {"cell": {"a": 4.965, "c": 18.164}, "sites": [["Ba", "4e", 0, 0, 0.1761], ["Y", "4c", 0, 0.5, 0], ["Bi", "4e", 0, 0, 0.3789]], "relaxed_in": "r²SCAN+rVV10", "starting_structure": "a calculated one from the Alexandria database"}, "values": {"magnetic_order": "ferromagnetic", "kind_of_order_is_decided_in_this_method": true, "net_moment_μB_per_formula_unit": 1.02, "magnetisation_T": 0.11, "site_moments_μB": {"Ba": 0.1, "Y": 0.42, "Bi": -0.03}, "spin_polarisation_at_fermi_level_percent": 55, "with_spin_orbit": {"sizes_of_spin_moments_μB": {"Y": 0.42}, "net_spin_moment_μB_per_formula_unit": 1.05}, "without_it_on_the_same_k_points": {"sizes_of_spin_moments_μB": {"Y": 0.42}, "net_spin_moment_μB_per_formula_unit": 1.04}, "list_of_orders": [{"order": "parallel spins", "energy_meV_per_magnetic_atom": 0}, {"order": "spins opposed in none of the Y–Y pairs at 3.51 Å and all at 9.08 Å", "energy_meV_per_magnetic_atom": 13.3}, {"order": "spins opposed in 1/4 of the Y–Y pairs at 3.51 Å and none at 9.08 Å", "energy_meV_per_magnetic_atom": 32}, {"order": "spins opposed in half of the Y–Y pairs at 3.51 Å and half at 9.08 Å (0.3 μB on Y)", "energy_meV_per_magnetic_atom": 48}]}, "ground_state": {"method": "r²SCAN+rVV10", "program": "dft", "energy_above_hull_meV_per_atom": 30}, "notes_on_the_results": {"notes": ["By their coarse meshes of k-points, the list's energies can be several meV off.", "This is the lowest state found from ten collinear starts. The list's distances and energies, per Y, are from rougher runs with fewer k-points, on the structure relaxed from parallel spins. With the two compared states relaxed and with the full k-points, the best other state lies 12.4 meV per Y higher. The list leaves out further states, from +59 up."]}}